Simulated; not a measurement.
{"property": "migration barrier of a dopant or an impurity", "host": "InGaAs2", "host_structure": "ordered zinc-blende", "guest": "La", "defect": "interstitial La", "charge": 3, "unpaired_electrons": 0, "choice_of_charge": "Only this charge was tried. It needn't be the stable one at a given Fermi level.", "definition": "The highest point of the lowest path that was found on which the guest can travel without end in at least one direction, counted from the defect's lowest form (a form is a relaxed local minimum), at a fixed charge and spin. As for diffusion in equilibrium, the path needn't pass through that form, though a guest that starts there has to get out of it first. The guest may take a host atom's site while that atom stays beside it (within 3.3 Å for the lowest form, unless the path has a lower one, and about 4.7 Å on the way, or 0.3 Å more in the larger cell). It leaves out the energy to form the defect, and any trapping at others.", "method": "Plane-wave PAW DFT in our DFT code, on the host's r²SCAN lattice, with the supercell fixed and all atoms free. Forms were relaxed from many starts and joined by climbing-image elastic bands, in r²SCAN at 420 eV, in 64 sites with 2×2×2 k-points. The search then went on from its low forms and hops in 144 sites with one mean-value k-point. In all it took 103 relaxations and 50 bands in r²SCAN. r²SCAN's barrier is from single points on the deciding structures, at 520 eV with 2×2×2 k-points. HSE06's adds to each of those the change from r²SCAN to HSE06 in the 64-site cell, where both relaxed the forms and the bands. HSE06 had no search of its own. The barrier has no spin polarisation. Single points at 420 eV, with the searches' k-points, then tested the lowest form and the highest saddle against r²SCAN's triplet and, if that lay under 2.5 eV above, against a start with opposite spins. Warnings about magnetism can come from those. A charged cell has a uniform background, and no correction, which would nearly cancel in a barrier. There is no zero-point, thermal, spin–orbit or added dispersion term.", "known_errors": "Against measured barriers of interstitials, r²SCAN missed 13 in covalent semiconductors, mostly silicon, by 0.11 eV on average (at worst 0.75 too low); 5 of H, Li and He in TiO₂, SnO₂ and In₂O₃ by 0.42 eV on average (at worst 1.15 too low); and 10 loosely measured ones, most in nitrides, by 0.43 eV on average (at worst 1.15 too low). HSE06 did about as well. None was of a halogen or in HfO₂, ZrO₂ or Al₂O₃, and a measured barrier can include trapping or be along a harder direction. The search can miss a lower form or path. A second one, with other random starts and twice the effort, moved 3 of 97 barriers by over 0.1 eV. VASP, on the same structures, came within 0.02 eV of 18 r²SCAN barriers of closed-shell defects in hosts with a gap, on average, and 0.11 at worst.", "migration_barrier_eV": {"r2SCAN": 0.78, "HSE06": 0.84}, "r2SCAN_barrier_is_for_travel": "within the (0 0 1) plane", "directions": {"about": "These are r²SCAN's as relaxed, and those by extent count from form A. Directions and planes are in the conventional cell, and stand for their equivalents, which together may span more dimensions than one path does. All but the lowest had a lighter search, and so are upper bounds.", "r2SCAN_barriers_by_extent_of_travel_eV": {"within the (0 0 1) plane": 0.79, "in all three dimensions": 1.15}}, "path": {"about": "Structures and energies here are r²SCAN's as relaxed, before the final single points, and energies count from form A. A letter stands for all of a form's copies by symmetry, and a hop may be taken either way. Up to five of the lowest forms are listed, with those on the path. Other atoms than those named may lie well off their sites.", "forms": {"A": {"r2SCAN_energy_eV": 0.0, "is": "La between the sites. Nearest to the guest are 2 Ga at 2.93 Å, 6 As at 2.96 to 3.07 Å and 2 In at 3.03 Å."}, "B": {"r2SCAN_energy_eV": 0.14, "is": "La between the sites. Nearest to the guest are 4 As at 2.79 Å, 2 Ga at 3.18 Å and 4 In at 3.24 Å."}, "C": {"r2SCAN_energy_eV": 0.36, "is": "La between the sites. Nearest to the guest are 4 As at 2.74 Å, 4 Ga at 3.19 Å and 2 In at 3.25 Å."}, "D": {"r2SCAN_energy_eV": 0.55, "is": "La between the sites, with a displaced Ga atom 3.5 Å from it. Nearest to the guest are 3 As at 2.81 to 2.97 Å, 2 Ga at 3.47 to 3.48 Å, 1 As at 3.48 Å and 2 In at 3.49 to 3.50 Å."}}, "hops": [{"hop": 1, "between": ["A", "D"], "largest_moves": "Ga by 2.6 Å and La by 1.4 Å", "r2SCAN_energies_along_it_eV": [0.0, 0.16, 0.55, 0.79, 0.75, 0.66, 0.58, 0.55], "is_the_highest": true}, {"hop": 2, "between": ["D", "D"], "largest_moves": "La by 2.0 Å", "r2SCAN_energies_along_it_eV": [0.55, 0.62, 0.68, 0.65, 0.58, 0.55]}], "a_sequence_of_hops_that_repeats": [1, 2, 1], "at_the_highest_saddle": "Nearest to the guest are 3 As at 2.82 to 3.01 Å, 1 Ga at 3.11 Å, 2 In at 3.14 to 3.21 Å, 3 As at 3.22 to 3.36 Å and 1 Ga at 3.31 Å."}, "r2SCAN_as_relaxed_by_sites_in_the_supercell_eV": {"64": 0.83, "144": 0.79, "64, for the larger cell's form and saddle": 0.84}, "structures": {"about": "The cells are the host's r²SCAN ones. The atoms are those within 4.5 Å of the guest, in Å from it, as r²SCAN relaxed them. The saddle needn't lie beside the lowest form.", "space_group": "P-4m2 (115)", "conventional_cell_ang": [[4.153, 0.0, 0.0], [0.0, 4.153, 0.0], [0.0, 0.0, 5.924]], "supercell_ang": [[12.458, 0.0, 11.847], [0.0, 12.458, 11.847], [0.0, -12.458, 11.847]], "lowest_form": ["La 0.00 0.00 0.00", "Ga 0.00 -2.38 1.70", "Ga 0.00 2.38 1.70", "As 0.00 0.00 2.96", "As 2.14 -2.10 0.10", "As -2.14 -2.10 0.10", "As 2.14 2.10 0.10", "As -2.14 2.10 0.10", "In 2.48 0.00 -1.75", "In -2.48 0.01 -1.74", "As 0.00 0.00 -3.06"], "highest_saddle": ["La 0.00 0.00 0.00", "As -2.31 1.60 -0.23", "As 0.17 -0.55 2.79", "As 2.57 1.53 -0.35", "Ga 0.08 -2.76 1.44", "In -2.43 -0.49 -1.92", "In 2.36 -0.78 -2.04", "As -1.99 -2.52 -0.12", "As -0.02 -0.51 -3.26", "Ga 1.55 2.38 1.70", "As 2.13 -2.60 -0.11"]}, "warnings_in_any_run_including_those_set_aside": {"cutoff_below_recommended": "The cutoff of 420 eV is below the recommended 500 eV.", "neb_end_point": "The last end point is at least 0.412 eV higher than another geometry on the same side of the energy maximum, so the barrier from this end point is underestimated.", "lost_moment": "An atom or the cell lost its initial magnetic moment."}, "run_times": ["a first look at one charge, with several r²SCAN relaxations side by side, in our DFT code (65 atoms): 909 s on 16 vCPUs (AMD EPYC).", "a stretch of the search, which is many r²SCAN relaxations and elastic bands, in our DFT code, 6 runs (65 to 145 atoms): 1,406 to 6,636 s each on 16 vCPUs (AMD EPYC).", "r²SCAN single point, in our DFT code, 2 runs (65 atoms): 70 to 73 s each on 16 vCPUs (AMD EPYC).", "r²SCAN single point, at the higher cutoff and on the finer mesh, in our DFT code, 5 runs (145 atoms): 233 to 304 s each on 16 vCPUs (AMD EPYC).", "relaxations in r²SCAN and then in HSE06, in our DFT code, 2 runs (65 atoms): 373 to 457 s each on 16 vCPUs (AMD EPYC).", "elastic bands in r²SCAN and then in HSE06, with their ends' relaxations, in our DFT code, 3 runs (65 atoms): 1,424 to 1,981 s each on 16 vCPUs (AMD EPYC).", "HSE06 single point, in our DFT code (65 atoms): 212 s on 16 vCPUs (AMD EPYC).", "r²SCAN single points that test a closed shell against spin-polarised states, in our DFT code (145 atoms): 649 s on 16 vCPUs (AMD EPYC).", "r²SCAN and HSE06 single points that test a closed shell against spin-polarised states, in our DFT code, 2 runs (65 atoms): 1,942 to 2,086 s each on 16 vCPUs (AMD EPYC)."]}